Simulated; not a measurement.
{"material": "amorphous Sb₄₉Ge₁₉S₃₂", "nominal_atomic_percent": {"Ge": 19.0, "S": 32.0, "Sb": 49.0}, "how_its_cells_were_made": "A learned potential (a NEP) cooled 6 melts of about 100 atoms (starting temperature 1200 K) at 0.7 K/ps, under 0.3 GPa, and another, PET-MAD, annealed them. VASP, in r²SCAN+rVV10 without spin, then relaxed each glass's atoms and volume at 0 K. The melts were cooled under a load, which was chosen to bring six trial glasses near their measured densities. So fast a quench leaves more disorder than a real glass has, and the composition may really crystallise or unmix.", "cell": "Number 3 of 6. One cell's values scatter about the glass's.", "atoms_in_the_cell": {"Ge": 19, "S": 31, "Sb": 48}, "structure": {"method": "A learned potential's quench, last relaxed in r²SCAN+rVV10 by our DFT code.", "cubic_cell_side_angstrom": 14.068, "positions_angstrom": {"Ge": [[1.13, 9.04, 11.52], [2.79, 3.95, 5.17], [1.62, 0.5, 4.63], [9.17, 11.52, 3.96], [9.52, 7.24, 7.3], [5.99, 10.05, 5.09], [9.54, 12.36, 10.44], [8.68, 3.55, 9.04], [3.75, 7.49, 6.39], [11.09, 10.26, 7.98], [1.46, 12.07, 9.87], [3.81, 0.17, 11.21], [11.14, 4.89, 12.28], [5.72, 12.91, 13.82], [13.13, 12.55, 3.72], [11.31, 4.58, 0.71], [9.36, 9.0, 3.85], [10.82, 13.36, 3.53], [3.75, 6.43, 11.91]], "S": [[7.51, 1.59, 8.84], [2.16, 14.05, 12.7], [5.81, 0.33, 12.14], [2.47, 12.77, 5.53], [9.01, 9.29, 8.08], [0.2, 1.55, 5.99], [10.73, 2.8, 8.46], [4.67, 13.83, 1.53], [10.89, 6.61, 8.98], [12.81, 2.13, 12.52], [3.82, 2.08, 10.08], [0.8, 11.31, 11.83], [1.2, 10.38, 8.47], [0.73, 4.65, 4.65], [12.43, 13.13, 0.18], [7.48, 11.82, 2.41], [7.22, 8.27, 4.19], [9.85, 8.34, 1.74], [3.28, 1.98, 4.13], [10.32, 7.04, 12.41], [3.7, 12.48, 9.82], [9.98, 0.16, 11.58], [10.4, 10.58, 11.43], [5.31, 5.12, 10.82], [10.6, 12.43, 8.48], [11.64, 10.51, 5.86], [7.37, 12.35, 10.04], [0.55, 14.04, 9.31], [5.16, 9.16, 7.03], [0.5, 14.03, 2.75], [2.65, 3.63, 7.38]], "Sb": [[1.0, 4.69, 2.13], [1.67, 8.54, 5.11], [2.88, 1.23, 0.65], [12.44, 13.84, 11.9], [6.01, 13.94, 4.94], [1.97, 4.66, 13.06], [7.49, 5.46, 7.44], [7.7, 11.95, 6.15], [11.61, 3.36, 4.61], [1.64, 8.5, 0.03], [1.7, 11.03, 1.29], [4.39, 3.1, 13.22], [8.35, 12.55, 0.22], [13.08, 13.94, 7.32], [12.72, 6.43, 1.98], [12.26, 4.74, 8.12], [6.61, 6.96, 9.77], [8.57, 9.93, 13.0], [7.94, 6.32, 12.3], [9.25, 5.02, 4.32], [0.15, 11.64, 5.97], [13.25, 8.94, 9.29], [2.93, 6.93, 2.75], [13.5, 10.07, 2.79], [3.4, 1.29, 7.78], [11.41, 10.09, 0.8], [0.17, 7.2, 7.18], [0.64, 2.93, 11.11], [8.83, 5.2, 1.48], [7.8, 2.53, 1.1], [10.97, 7.26, 5.06], [9.98, 1.07, 5.32], [7.64, 2.05, 4.0], [6.1, 2.04, 6.9], [4.55, 10.66, 13.03], [12.54, 2.62, 1.98], [13.32, 5.39, 10.75], [4.8, 5.67, 4.64], [8.77, 3.66, 11.74], [3.5, 8.63, 10.23], [6.58, 10.22, 10.95], [5.97, 9.28, 1.12], [5.35, 4.05, 1.66], [12.93, 7.93, 13.61], [10.7, 0.53, 1.19], [3.88, 9.82, 3.12], [2.57, 6.44, 8.63], [4.83, 6.69, 0.47]]}}, "density": {"method": "The volume that VASP's r²SCAN+rVV10 gave after the learned potential's quench.", "known_error": "It was about 4% under the measured density in 32 chalcogenide glasses and films.", "g_per_cm3": 4.9}, "thermal_conductivity": {"method": "Calculated by the harmonic theory of Allen and Feldman, in r²SCAN+rVV10 without spin, by our plane-wave PAW DFT code. That relaxed the cell's atoms again at its volume, to 0.003 eV/Å, and found its force constants by perturbation theory, at 300 eV and Γ. They were interpolated to 4×4×4 wavevectors. The long-ranged forces of the Born charges are left out in this cell, where the filled and empty levels at that k-point, which may be a defect's, lie within 0.5 eV, and the levels there are smeared by 0.05 eV. A mode's diffusivity sums its couplings to the others by the heat flux, and we gave that sum's delta function a Gaussian's standard deviation of 0.45 meV, which is four spacings of the lower half of the modes. The modes have Bose–Einstein statistics, and the structure is frozen at every temperature. Anharmonicity, the long free paths of sound waves, any electrons' heat and a film's interfaces are left out.", "known_error": "It usually reads low, and it failed its check on changes. For about 35 chalcogenide glasses and films at room temperature, it gave a median of about 0.75 of the measured value, and 0.6 to 1.15 for eight in ten. Most bulk selenides read about 0.7, as did Ge₂Sb₂Te₅, the best-measured film, while one laboratory's films and two Te-rich glasses mostly read high. It followed the changes among bulk Ge–Ga–Se glasses, but among like tellurides it did worse than assuming none. Other temperatures are unchecked, and many such glasses soften or crystallise below 600 K.", "at_300_k_w_per_m_k": 0.163, "along_x_y_and_z_at_300_k_w_per_m_k": [0.161, 0.17, 0.158], "by_temperature_w_per_m_k": {"100 K": 0.148, "150 K": 0.156, "200 K": 0.16, "250 K": 0.162, "300 K": 0.163, "400 K": 0.164, "500 K": 0.165, "600 K": 0.165}}, "run_times": ["r²SCAN+rVV10 relaxation, perturbation theory and Allen–Feldman sums in our DFT code (98 atoms): 449 s on 16 vCPUs (AMD EPYC)."]}